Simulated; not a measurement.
{"material": "amorphous C₆₁H₃₉ at 1.731 g/cm³", "family": "covalent amorphous films", "design": {"base": "C", "second": "H", "second_percent": 39, "third": null, "third_percent": 0, "fourth": null, "fourth_percent": 0, "packing": 68}, "nominal_atomic_percent": {"C": 61.0, "H": 39.0}, "method": "Learned potentials (NEPs) cooled 6 melts of about 138 atoms (starting temperature 4000 K) at 8.8 to 140 K/ps, at the design's density. Of several coolings of each, the amorphous one of lowest energy was annealed by the learned potential PET-MAD. The amorphous ones were 6 from NEP89. r²SCAN+rVV10 then relaxed each glass's atoms at 0 K. Springs hindered gas molecules from forming while it was hot, and where there is Si they also hinder any O from bonding to C or H. The density is an input. So fast a quench leaves far more dangling bonds than a real film has, and the composition may really crystallise or unmix. VASP then calculated the cells in r²SCAN+rVV10 at one k-point, without spin. A cell counts as relaxed if no force is over 0.15 eV/Å. A learned potential proposes how the ions follow a strain or a field, and directions in which it slides are pinned. That can leave one cell's modulus a fifth too high. The moduli are Voigt's averages, an upper bound. Neighbours are counted within 0.4 Å of the sum of their covalent radii but not across four-membered rings, and their means are over the atoms other than hydrogen. The mean bond length averages each kind of bond's median, and leaves out bonds to hydrogen. The formation energy is from the elements' crystals and molecules, whose runs had their own cutoff and k-meshes, with no correction. The electrons' responses are plain r²SCAN's. The spectrum is of independent electrons on a finer mesh, with the empty bands raised by HSE06's shift. The index is at 633 nm, from ε∞ in a finite field, with that spectrum's dispersion. A defect's absorption can pull a cell's index below √ε∞.", "check_against_measurements": {"summary": "Against measurements on deposited films, at their measured densities, this method's mean error, and its root-mean-square error in a change, were: Young's modulus 15% high and 31% (9 cases, and 4 with no value); index 31% high and 76% (10 cases, and 7 with no value); dielectric constant κ 4% low and 23% (13 cases, and 1 with no value). Over amorphous materials of all sorts, they were 1% high and 2% for 50 bond lengths, and 1% high and 13% for 53 coordination numbers. The index did no better than predicting no change. No formation energy or thermal conductivity was compared.", "properties": {"Young's modulus": {"bar": "missed, with an error in a change of 31%, against a bar of 22% and 143% for predicting no change", "least_change_taken_as_resolved": "37%"}, "dielectric constant κ": {"bar": "missed, with an error in a change of 23%, against a bar of 15% and 40% for predicting no change", "least_change_taken_as_resolved": "27%"}, "mean bond length": {"bar": "missed, with an error in a change of 2.7% among films, against a bar of 2% and 22% for predicting no change", "least_change_taken_as_resolved": "4%"}, "mean coordination number": {"bar": "missed, with an error in a change of 13% (15% among films), against a bar of 10% and 69% for predicting no change", "least_change_taken_as_resolved": "17%"}}, "failed": {"refractive index": "an error in a change of 76%, against a bar of 3.5% and 18% for predicting no change"}}, "caution": "Some of these results are doubtful; see the notes after them.", "density_g_per_cm3": {"mean": 1.731, "standard_error": 0.0, "cells": 6}, "youngs_modulus_gpa": {"mean": 96.949, "standard_error": 5.589, "cells": 6}, "mean_coordination": {"mean": 3.266, "standard_error": 0.02, "cells": 6}, "mean_bond_length_angstrom": {"mean": 1.44, "standard_error": 0.005, "cells": 6}, "formation_energy_ev_per_atom": {"mean": 0.162, "standard_error": 0.008, "cells": 6}, "pressure_gpa": {"mean": 4.032, "standard_error": 0.522, "cells": 6}, "reuss_lower_bound_on_youngs_modulus_gpa": 69.488, "neighbours": {"C": {"C": {"number": 2.627, "median_distance_angstrom": 1.44}, "H": {"number": 0.639, "median_distance_angstrom": 1.088}}, "H": {"C": {"number": 1.0, "median_distance_angstrom": 1.088}}}, "notes_on_the_results": {"remarks": ["Cell 1 gave no response to a field. Its gap in r²SCAN is under 0.25 eV, which is too narrow for a finite field.", "Cell 2 gave no response to a field. The electrons didn't reach self-consistency.", "Cell 3 gave no response to a field. Its ε∞ was very uneven or far too large, as a level in the gap can make it, and is left out.", "Cell 4 gave no response to a field. Its gap in r²SCAN is under 0.25 eV, which is too narrow for a finite field.", "The cells together hold free molecules, which a real film might lose: 1 CH4.", "HSE06's highest filled and lowest empty levels at Γ, which may be a defect's, lie 0.68, 0.48, 0.58, 0.57 eV apart in the cells. It puts the six levels on each side of the gap 0.54 eV further apart, on average, than r²SCAN does."]}, "run_times": ["melt and quenches on learned NEPs in LAMMPS, and an anneal on PET-MAD-S 1.6, 6 runs (138 to 139 atoms): 8,367 to 8,531 s each on 4 vCPUs (AMD EPYC).", "r²SCAN+rVV10 relaxation in VASP, 6 runs (138 to 139 atoms): 575 to 871 s each on 16 vCPUs (AMD EPYC).", "r²SCAN response to a field in VASP, with no result, 3 runs: 86 to 1,855 s each on 16 vCPUs (AMD EPYC, Intel Xeon).", "r²SCAN+rVV10 elastic constants in VASP, 6 runs (138 to 139 atoms): 653 to 1,190 s each on 16 vCPUs (AMD EPYC, Intel Xeon).", "HSE06 levels in VASP, 4 runs (138 to 139 atoms): 73 to 513 s each on 16 vCPUs (AMD EPYC).", "r²SCAN optical spectrum in VASP, 4 runs (138 to 139 atoms): 439 to 583 s each on 16 vCPUs (AMD EPYC).", "r²SCAN response to a field in VASP (138 atoms): 3,620 s on 16 vCPUs (AMD EPYC).", "r²SCAN+rVV10 force constants in VASP (138 atoms): 971 s on 16 vCPUs (AMD EPYC)."]}